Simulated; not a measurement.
{"formula": "Y3ScSb2", "space_group": "Ibam", "property": "vacancy", "of": {"defect": "Sb vacancy", "charge": 0}, "method": {"name": "r²SCAN+rVV10 supercell, relaxed in a fixed cell", "program": "dft", "known_error": "In 25 pure metals the vacancy's energy was 0.3 eV from the measured one on average and up to 1.1 eV off; no alloy or metallic compound was checked, and of magnetic compounds only two oxides, whose O vacancies were 0.3 and 0.9 eV too high."}, "notes": ["It is in a ferromagnetic supercell of 48 atoms that repeats every 9.4 Å.", "In the compound the chemical potential of Sb is at most its element's, and wherever it is lower, the vacancy costs less by as much.", "The values leave out spin–orbit coupling."], "caution": "The crystal's structure or ground state is in some doubt; see the notes after the results.", "structure": {"cell": {"a": 6.209, "b": 16.628, "c": 6.217}, "sites": [["Y", "4a", 0, 0, 0.25], ["Y", "8j", 0.2497, 0.1756, 0], ["Sc", "4b", 0.5, 0, 0.25], ["Sb", "8j", 0.2442, 0.3635, 0]], "relaxed_in": "r²SCAN+rVV10", "starting_structure": "a calculated one from the Alexandria database"}, "values": {"formation_energy_with_its_atom_put_in_its_element_eV": 4.68, "the_same_with_no_atom_moved_eV": 4.75, "element_as": "rhombohedral Sb (space group R-3m)", "change_of_net_moment_muB": 1.6}, "ground_state": {"method": "r²SCAN+rVV10", "program": "dft", "energy_above_hull_meV_per_atom": 13, "magnetic_order": "ferromagnetic", "kind_of_order_is_decided_in_this_method": false}, "notes_on_the_results": {"notes": ["Relaxing moves the nearest atoms: 7 Y by between 0.13 Å inwards and 0.07 Å outwards; 2 Sc by 0.06 Å outwards on average.", "A learned potential (PET-OMat) gave DFT its first guess, and found no other low minimum by pushing the atoms around this vacancy.", "The remaining notes are on the crystal's structure and ground state.", "The magnetic order is undecided, since the lowest states are too close to rank with confidence. DFT often gives a metal weak moments that the real one lacks, so this one's may not be real."]}, "run_times": {"this_property": ["The learned potential PET-OMat, relaxations of a supercell with a vacancy (47 atoms, 1 defect position): 27 s on 16 vCPUs (AMD EPYC).", "r²SCAN+rVV10 relaxation in a fixed cell, 2 runs (18 k-points, spin-polarised, 4 steps): 1.8 min (48 atoms) and 8.4 min (47 atoms) on 16 vCPUs.", "r²SCAN+rVV10 single point, 3 runs (spin-polarised): from 3.4 min (12 atoms, 480 k-points) to 19 min (47 atoms, 120 k-points) on 16 vCPUs, summing to 29 min.", "r²SCAN+rVV10 single point (12 atoms, 72 k-points, spin-polarised): 55 s on 4 vCPUs (Intel Xeon).", "Together these used 11 vCPU-hours.", "Its runs, timed or not, include those on the perfect crystal, but not any shared ones behind its element's energy."]}}